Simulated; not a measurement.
{"formula": "Cu2MgSiTe3S", "space_group": "Cm", "property": "Seebeck coefficient against doping and temperature", "of": {"carriers": "electrons"}, "method": {"name": "Boltzmann equation at a constant relaxation time, on HSE06's bands with spin–orbit coupling, as our own script fitted them to its levels and r²SCAN's", "program": "The DFT code and BoltzTraP2 26.3.1", "known_error": "In our only tests with gaps over 1 eV in r²SCAN, on three oxides and TiCoSb, whose gaps reach 2.2 eV, it fell short of all 14 measured coefficients, typically by a third."}, "notes": ["BoltzTraP2 interpolated the bands from 401 k-points that symmetry leaves distinct, and misses further points near the edges by about 1 meV.", "Each mass is that of one parabolic band with as many electrons and the same conductivity or Seebeck coefficient.", "The values without an axis are for grains of all orientations side by side. In so low a symmetry the axes are the conductivity's principal ones, which are found anew at each doping and temperature.", "While one sign of carrier conducts, the coefficient depends on how the relaxation time changes with energy, and not on its length. The second set of values has scattering in proportion to the density of states, which in doped crystals missed measurements by more, nearly always falling short, and sometimes had the wrong sign.", "Doping only moves the Fermi level in the static crystal's bands, which is crude at 10²¹ per cm³. Phonon drag and polarons are left out, and whether the crystal can be so doped or so heated isn't calculated.", "The remaining notes are on the crystal's structure and ground state.", "r²SCAN+rVV10 puts Cu's and Ag's filled d levels too high, so such a compound's gap is typically 0.6 to 1.1 eV too narrow, and can close."], "caution": "Some of these results are doubtful; see the notes after them.", "values": {"net_doping_per_cm3": [1e+18, 1e+19, 1e+20, 1e+21], "seebeck_coefficient_microvolt_per_K": {"300 K": [-402, -214, -75, -43], "600 K": [-508, -314, -148, -78], "900 K": [-588, -393, -216, -107]}, "seebeck_coefficient_with_scattering_by_density_of_states_microvolt_per_K": {"300 K": [-335, -154, -34, 16], "600 K": [-431, -238, -71, 26], "900 K": [-492, -296, -114, 11]}, "seebeck_coefficient_by_axis_microvolt_per_K": {"best conducting": {"300 K": [-402, -215, -79, -49], "600 K": [-514, -320, -157, -86], "900 K": [-600, -404, -228, -114]}, "second": {"300 K": [-399, -210, -70, -39], "600 K": [-501, -307, -142, -79], "900 K": [-584, -388, -212, -116]}, "third": {"300 K": [-406, -217, -72, -34], "600 K": [-504, -309, -137, -57], "900 K": [-573, -376, -195, -76]}}, "conductivity_over_relaxation_time_1e18_per_ohm_m_s": {"300 K": [0.076, 0.76, 6.9, 39], "600 K": [0.07, 0.69, 6.2, 36], "900 K": [0.058, 0.57, 5.2, 33]}, "conductivity_over_relaxation_time_by_axis_1e18_per_ohm_m_s": {"best conducting": {"300 K": [0.099, 0.99, 9.3, 62], "600 K": [0.093, 0.93, 8.7, 58], "900 K": [0.081, 0.81, 7.5, 53]}, "second": {"300 K": [0.067, 0.66, 5.7, 30], "600 K": [0.059, 0.58, 5.1, 28], "900 K": [0.048, 0.47, 4.2, 26]}, "third": {"300 K": [0.061, 0.62, 5.7, 25], "600 K": [0.056, 0.56, 4.9, 23], "900 K": [0.045, 0.44, 3.9, 20]}}, "undoped_seebeck_coefficient_microvolt_per_K": {"900 K": -180}, "undoped_seebeck_coefficient_with_scattering_by_density_of_states_microvolt_per_K": {"900 K": -453}, "undoped_seebeck_coefficient_by_axis_microvolt_per_K": {"best conducting": {"900 K": -87}, "second": {"900 K": -195}, "third": {"900 K": -354}}, "undoped_conductivity_over_relaxation_time_1e18_per_ohm_m_s": {"900 K": 0.00023}, "undoped_conductivity_over_relaxation_time_by_axis_1e18_per_ohm_m_s": {"best conducting": {"900 K": 0.00034}, "second": {"900 K": 0.00019}, "third": {"900 K": 0.00017}}, "undoped_carriers_of_each_sign_per_cm3": {"900 K": 2400000000000000.0}, "fermi_level_above_the_conduction_band_bottom_eV": {"300 K": [-0.05, 0.02, 0.15, 0.39], "600 K": [-0.17, -0.04, 0.12, 0.37], "900 K": [-0.32, -0.14, 0.06, 0.34]}, "conductivity_mass_in_electron_masses": {"300 K": [0.37, 0.37, 0.41, 0.73], "600 K": [0.4, 0.41, 0.45, 0.78], "900 K": [0.49, 0.49, 0.54, 0.85]}, "seebeck_mass_in_electron_masses": {"300 K": [0.49, 0.5, 0.56, 1.4], "600 K": [0.56, 0.57, 0.64, 1.4], "900 K": [0.7, 0.71, 0.79, 1.3]}, "highest_power_factor_over_relaxation_time_1e10_W_per_m_K2_s": {"300 K": 7.2, "600 K": 22, "900 K": 38}, "doping_at_that_power_factor_per_cm3": {"300 K": 1e+21, "600 K": 1e+21, "900 K": 9e+20}, "seebeck_coefficient_at_that_power_factor_microvolt_per_K": {"300 K": -43, "600 K": -78, "900 K": -110}, "with_a_coefficient_of_at_least_100_microvolt_per_K": {"highest_power_factor_over_relaxation_time_1e10_W_per_m_K2_s": {"300 K": 4.3, "600 K": 17}, "doping_at_that_power_factor_per_cm3": {"300 K": 4e+19, "600 K": 3e+20}, "seebeck_coefficient_at_that_power_factor_microvolt_per_K": {"300 K": -122, "600 K": -101}}, "gap_of_these_bands_eV": 1.62}, "structure": {"cell": {"a": 8.384, "b": 8.391, "c": 6.968, "beta": 125.8}, "sites": [["Cu", "4b", 0, 0.225, 0], ["Mg", "2a", 0.4545, 0, 0.4455], ["Si", "2a", 0.0048, 0, 0.4664], ["Te", "2a", 0.6314, 0, 0.2041], ["Te", "4b", 0.1253, 0.2365, 0.7413], ["S", "2a", 0.0916, 0, 0.2256]], "relaxed_in": "r²SCAN+rVV10", "starting_structure": "a calculated one from the Open Quantum Materials Database"}, "ground_state": {"method": "r²SCAN+rVV10", "program": "dft", "energy_above_hull_meV_per_atom": 87, "magnetic_order": "none"}, "notes_on_the_results": {"notes": ["The bands are r²SCAN's, corrected by a fit to HSE06's own levels at 49 k-points. Near the edges the fit misses a point that is left out of it by about 6 meV, on average.", "The bands have a gap of 1.62 eV, against a gap of 1.12 eV in r²SCAN with spin–orbit coupling.", "Within 0.3 eV of their bottom, the conduction bands have minima at the zone-boundary point k = (1, 0, −0.5) (one valley), at Γ (one valley, 0.03 eV higher) and at the zone-boundary point k = (0, 1, 0) (one valley, 0.26 eV higher). Here k is in the reciprocal axes of the conventional cell. Valleys with a barrier of under 15 meV between them count as one.", "The undoped values hang on the gap, and the coefficient above all on the assumption that electrons and holes have the same relaxation time. At 900 K they hold only for a perfect crystal, since a real one's defects can outnumber so few carriers. At 900 K the coefficient can be tens of μV/K off, since the sums count no state over 18 kT from the Fermi level. At 300 and 600 K the gap is too wide for the sums to give them.", "The highest power factor is sought among the dopings of 10¹⁷ to 10²¹ per cm³ that give the coefficient the carriers' own sign, and leave the Fermi level within 0.5 eV of the gap. At 300 and 600 K it is still rising at one of those limits. At 300 and 600 K its coefficient is under 100 μV/K in size, so the carriers' own conduction of heat would leave a poor thermoelectric."]}, "run_times": {"this_property": ["r²SCAN single point, 2 runs (8 atoms): 10 s (60 k-points) and 24 s (200 k-points) on 4 vCPUs (AMD EPYC).", "r²SCAN single point with band energies, 2 runs (8 atoms, 60 k-points): 10 s (bands at 21 k-points) and 30 s (bands at 106 k-points) on 4 vCPUs (AMD EPYC).", "r²SCAN+SOC single point with band energies, 8 runs (8 atoms, 60 k-points): from 11 s (bands at 5 k-points) to 43 s (bands at 128 k-points) on 16 vCPUs (AMD EPYC), summing to 3.3 min.", "Gaussian-process model of a hybrid's correction to the bands, 3 runs: 2 to 3 s each on 4 vCPUs (Intel Xeon), summing to 7 s.", "HSE06+SOC single point with band energies, 2 runs (8 atoms, 16 k-points, light settings): 2.0 min (bands at 23 k-points) and 2.2 min (bands at 18 k-points) on 16 vCPUs (AMD EPYC).", "BoltzTraP2, band interpolation and Boltzmann transport (8 atoms, 12 bands, 401 irreducible k-points): 22 s on 4 vCPUs (Intel Xeon).", "BoltzTraP2, band interpolation and search for valleys (8 atoms, 12 bands, 401 irreducible k-points): 17 s on 4 vCPUs (Intel Xeon).", "Together these used 2.1 vCPU-hours."]}}